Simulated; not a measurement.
{"title": "On α-AlF₃(01-12) with one added AlF₃ unit, one Al atom takes 1 NH₃", "sort": "ligand addition", "process": "A model of a step in thermal atomic layer etching. Materials and reagents are varied systematically, so this pair needn't be a known or workable etch.", "surface": "α-AlF₃(01-12) with one added AlF₃ unit. The reacting atom is the added Al. It starts with 5 F as neighbours, of which 1 F is terminal.", "notation": "Each energy is that of its equation's right side less the left, so it's negative where energy is released. What isn't in square brackets is a gas.", "series": [{"series": "On fluorides and fluorinated surfaces, a metal atom takes 1 NH₃", "what_changes": "the surface", "here": "α-AlF₃(01-12) with one added AlF₃ unit"}, {"series": "On surfaces of AlF₃, a metal atom takes 1 NH₃", "what_changes": "the face or the site", "here": "α-AlF₃(01-12) with one added AlF₃ unit"}, {"series": "On α-AlF₃(01-12) with one added AlF₃ unit, one Al atom takes 1 of a neutral base", "what_changes": "the ligand", "here": "NH₃"}, {"series": "On α-AlF₃(01-12) with one added AlF₃ unit, one Al atom takes one NH₃ after another", "what_changes": "their number", "here": 1}], "method": {"slab": "The slab was cut from the crystal, at r²SCAN+rVV10's lattice, as a stoichiometric and nonpolar one whose ending the learned potential PET-MAD chose. Both its sides were relaxed in r²SCAN+rVV10 before its lowest atoms were held. One formula unit was then put on top, in the lowest place that the potential found, as a model of a rough surface. For this record DFT relaxed all but the 56 held atoms of the slab's 196 (Al₄₉F₁₄₇), in a periodic cell of 13.87 by 13.87 Å at 88° (1.92 nm²) that is 32.5 Å high.", "dft": "Plane-wave PAW DFT in our DFT code, with a cutoff of 570 eV (around which the plane waves fade out), the Γ point alone, Gaussian smearing of 0.02 eV and a dipole correction. Each gas is one molecule in a box, at the same cutoff. Structures were converged on r²SCAN+rVV10's own forces, to 0.03 eV/Å unless a doubt says otherwise, by our optimiser, in which a learned potential only chooses the next point. Each energy is then a single point with a search for lower electronic states, magnetic ones included. The values in HSE06-D3(BJ), rev-vdW-DF2, RPBE and ωB97M-V are such single points on r²SCAN+rVV10's structures, and not those methods' own minima or saddles. RPBE has no dispersion term, so can put a state that dispersion binds, as it does a large adsorbed molecule, far too high. The values on a finer k-mesh are single points on the same structures.", "search": "Each changed surface was searched with the potential PET-MAD-S 1.6, learned from r²SCAN without spin, with D3(BJ) added, in 144 to 480 relaxations from random starts, short hot dynamics, ligands placed anew and hops of anions. Only forms in which every ligand is whole and bonded to the reacting atom, and no other metal atom has moved by over 1.6 Å, were counted. Those counts include a deeper search, from new starts and with more moves of anions, for the surface without its Al atom and 3 F. The vacancy was also searched without the limit on moves, which gained 0.1 eV at most. More starts were then made from these states' forms and their relatives' (with other ligands, or more or fewer, on this slab or a like one), and most were first relaxed and ranked with a second learned potential. Such a start led DFT to the given form of [the surface with 1 NH₃ on its Al atom]. This record's counts and times leave out that ranking, and the starts that weren't kept. Molecules' shapes and spins were searched with the learned potential OrbMol-v2. DFT relaxed the lowest one or few of each, and its own lowest is given. A lower form may exist.", "crystal": "The bulk crystal is AlF₃ in the space group R-3c, relaxed in r²SCAN+rVV10, with a 5×5×5 mesh of k-points."}, "known_errors": ["This sort of step hasn't been checked against measurements on surfaces.", "A search with twice the effort and another seed led DFT to a form of one of the changed surfaces over 0.1 eV lower in 11 of 46 repeated cases (by up to 1.33 eV). Those repeats were made without any deeper search. On halides, slabs with 1.5 to 2.1 times the atoms changed 12 cases' energies by 0.076 eV on average (2.1% of their mean size), and by at most 0.22. VASP, on the same structures and where it found the same total moments, changed 26 cases' energies by 0.035 eV on average (1.3% of their mean size), and by at most 0.18. A finer k-mesh changed 24 cases' energies by 0.007 eV on average (0.2% of their mean size), and by at most 0.08.", "With two or more ligands on the atom, one search alone can miss a far lower form. ", "Molecules and crystals passed our check of the changes between like cases, against measured or tabulated enthalpies, which include the vibrations that these energies lack. r²SCAN+rVV10's mean errors, with their shares of the enthalpies' mean size, were 0.17 eV (5%) for 19 sublimations of halides, 0.10 eV (9%) for 13 gaseous dimers and adducts, 0.31 eV (33%) for 9 gas reactions that each exchange two to four F for Cl (half of it from InF₃ alone) and 0.33 eV (35%) for 4 reactions that form gaseous acetylacetonates. In the first two groups its values mostly lie above the enthalpies. On r²SCAN+rVV10's structures the four shares were 4, 8, 50 and 52% in HSE06-D3(BJ); 11, 10, 39 and 46% in rev-vdW-DF2; 43, 42, 41 and 53% in RPBE; 4, 5, 35 and 24% in ωB97M-V.", "Energies are electronic ones, extrapolated to no smearing, with no zero-point, thermal or entropy terms and no spin–orbit coupling. They hold for this slab and coverage, and the slab's size wasn't varied for this case.", "These are differences between minima. No barrier was calculated, nor any decomposition of the ligands, and each gas is the one written molecule, though some would condense or form larger ones."], "values": [{"quantity": "energy to take up the last ligand", "definition": "[the starting surface] + NH₃ → [the surface with 1 NH₃ on its Al atom]", "eV": {"r²SCAN+rVV10": -1.55, "HSE06-D3(BJ)": -1.53, "rev-vdW-DF2": -1.55, "RPBE": -1.21, "ωB97M-V": -1.49, "r²SCAN+rVV10 on a finer k-mesh": -1.55}, "agreement": "The 4 methods with dispersion agree on the sign, and span 0.06 eV, or 4% of r²SCAN+rVV10's value. RPBE, without dispersion, has the same sign as r²SCAN+rVV10."}, {"quantity": "energy for the atom to leave with its ligands", "definition": "[the surface with 1 NH₃ on its Al atom] → [the surface without its Al atom and 3 F] + AlF₃(NH₃)", "eV": {"r²SCAN+rVV10": 3.18, "HSE06-D3(BJ)": 2.9, "rev-vdW-DF2": 2.7, "RPBE": 1.53, "ωB97M-V": 3.01, "r²SCAN+rVV10 on a finer k-mesh": 3.18}, "agreement": "The 4 methods with dispersion agree on the sign, and span 0.48 eV, or 15% of r²SCAN+rVV10's value. RPBE, without dispersion, has the same sign as r²SCAN+rVV10."}, {"quantity": "energy for the atom to leave as its plain halide", "definition": "[the starting surface] → [the surface without its Al atom and 3 F] + AlF₃", "eV": {"r²SCAN+rVV10": 3.51, "HSE06-D3(BJ)": 3.19, "rev-vdW-DF2": 2.85, "RPBE": 1.82, "ωB97M-V": 3.32, "r²SCAN+rVV10 on a finer k-mesh": 3.51}, "agreement": "The 4 methods with dispersion agree on the sign, and span 0.66 eV, or 19% of r²SCAN+rVV10's value. RPBE, without dispersion, has the same sign as r²SCAN+rVV10."}, {"quantity": "energy of the whole removal from this site", "definition": "[the starting surface] + NH₃ → [the surface without its Al atom and 3 F] + AlF₃(NH₃)", "eV": {"r²SCAN+rVV10": 1.64, "HSE06-D3(BJ)": 1.37, "rev-vdW-DF2": 1.15, "RPBE": 0.32, "ωB97M-V": 1.52, "r²SCAN+rVV10 on a finer k-mesh": 1.64}, "agreement": "The 4 methods with dispersion agree on the sign, and span 0.49 eV, or 30% of r²SCAN+rVV10's value. RPBE, without dispersion, has the same sign as r²SCAN+rVV10."}, {"quantity": "energy of the whole removal from the bulk crystal", "definition": "[one Al atom's share of the bulk crystal] + NH₃ → AlF₃(NH₃)", "eV": {"r²SCAN+rVV10": 1.56, "HSE06-D3(BJ)": 1.32, "rev-vdW-DF2": 1.13, "RPBE": 0.32, "ωB97M-V": 1.46}, "agreement": "The 4 methods with dispersion agree on the sign, and span 0.43 eV, or 28% of r²SCAN+rVV10's value. RPBE, without dispersion, has the same sign as r²SCAN+rVV10."}], "notes": ["In the search for the surface with 1 NH₃ on its Al atom, the learned potential met a form 0.68 eV below the given one, in which a ligand was no longer bonded to the reacting atom, and which DFT didn't calculate. That form was passed over, so the state may be metastable."], "states": {"about": "All of these are r²SCAN+rVV10's, unless a key names another method. An atom's number is its place in the cell, and a bonded neighbour is any atom within about 1.3 times the sum of the covalent radii. A slab's gap and edges are those of the whole thin slab at its k-points, surface states and underside included, so they aren't the material's own. Where a molecule has no bound empty level, its LUMO is a state of its box. The dipole is the whole cell's, and is positive where its positive end is on top. Numbers differ from state to state. Positions are those of the reacting atom, its ligands and their bonded neighbours, or of the atoms around a vacancy, with the vacuum along +z.", "each": [{"state": "the starting surface", "formula": "Al₄₉F₁₄₇", "bonded_neighbours_Å": {"Al193": "F195 1.63, F181 1.83, F196 1.84, F194 1.84, F183 1.85"}, "bonds_that_tie_it_to_the_surface_Å": {"Al193": [1.83, 1.84, 1.84, 1.85]}, "bader_charges_e": {"Al193": 2.64}, "gap_eV": {"r²SCAN+rVV10": 6.67, "HSE06-D3(BJ)": 8.11}, "band_edges_from_the_vacuum_eV": {"r²SCAN+rVV10": {"highest_filled": -9.94, "lowest_empty": -3.27}, "HSE06-D3(BJ)": {"highest_filled": -11.13, "lowest_empty": -3.02}}, "dipole_e_Å": 0.18, "positions_Å": "F181 3.50 0.83 16.38; F183 1.04 3.36 16.57; Al193 2.30 2.06 16.99; F194 1.07 0.82 16.41; F195 2.34 2.02 18.61; F196 3.59 3.25 16.41"}, {"state": "the surface with 1 NH₃ on its Al atom", "formula": "Al₄₉NH₃F₁₄₇", "other_starts_relaxed_by_dft_lie_higher_by_eV": [0.41, 0.41, 0.42, 0.57], "bonded_neighbours_Å": {"Al193": "F195 1.63, F196 1.72, F181 1.73, N197 1.89"}, "bonds_that_tie_it_to_the_surface_Å": {"Al193": [1.72, 1.73]}, "ligands'_bonds_to_metal_atoms_Å": ["NH₃: N197–Al193 1.89"], "rise_from_its_starting_place_Å": 0.55, "bader_charges_e": {"Al193": 2.6, "N197": -1.43, "sum over the ligands": 0.04}, "gap_eV": {"r²SCAN+rVV10": 6.62, "HSE06-D3(BJ)": 8.04}, "band_edges_from_the_vacuum_eV": {"r²SCAN+rVV10": {"highest_filled": -9.13, "lowest_empty": -2.51}, "HSE06-D3(BJ)": {"highest_filled": -10.31, "lowest_empty": -2.27}}, "dipole_e_Å": 1.0, "positions_Å": "F181 3.75 0.82 16.47; Al193 3.66 2.19 17.53; F195 4.50 2.01 18.91; F196 4.26 3.43 16.49; N197 1.80 2.30 17.86; H198 1.29 3.12 17.47; H199 1.58 2.27 18.86; H200 1.34 1.47 17.42"}, {"state": "NH₃", "formula": "NH₃", "bader_charges_e": {"N1": -1.05}}, {"state": "the surface without its Al atom and 3 F", "formula": "Al₄₈F₁₄₄", "bonded_neighbours_Å": {"F180": "Al35 1.66", "F192": "Al45 1.66", "Al45": "F192 1.66, F173 1.84, F169 1.84, F182 1.85, F174 1.86, F168 1.90", "Al34": "F150 1.73, F173 1.76, F149 1.76, F148 1.76, F152 1.76", "Al47": "F146 1.73, F65 1.75, F169 1.76, F145 1.76, F175 1.76", "F182": "Al16 1.76, Al45 1.85", "Al16": "F101 1.73, F102 1.75, F100 1.76, F182 1.76, F103 1.76"}, "gap_eV": {"r²SCAN+rVV10": 6.76, "HSE06-D3(BJ)": 8.2}, "dipole_e_Å": 0.0, "positions_Å": "Al16 -2.95 3.88 14.53; Al34 3.98 3.88 14.53; Al45 0.55 3.86 14.92; Al47 0.38 0.41 14.53; F180 3.59 0.81 16.50; F182 -1.21 4.09 14.41; F192 0.24 4.27 16.49"}, {"state": "AlF₃(NH₃)", "formula": "AlNH₃F₃", "bonded_neighbours_Å": {"Al1": "F2 1.65, F4 1.65, F3 1.65, N5 1.99"}, "bader_charges_e": {"Al1": 2.6, "F2": -0.89, "F3": -0.89, "F4": -0.89, "N5": -1.23}, "homo_lumo_gap_eV": {"r²SCAN+rVV10": 7.77, "HSE06-D3(BJ)": 8.59}, "positions_Å": "Al1 8.15 7.11 8.16; F2 9.35 6.44 7.25; F3 6.66 6.39 8.08; F4 8.59 7.71 9.64; N5 7.81 8.79 7.16; H6 8.42 8.87 6.35; H7 7.97 9.61 7.75; H8 6.85 8.83 6.83"}, {"state": "AlF₃", "formula": "AlF₃", "bonded_neighbours_Å": {"Al1": "F4 1.63, F3 1.63, F2 1.63"}, "bader_charges_e": {"Al1": 2.6, "F4": -0.87}}]}, "run_times": ["r²SCAN+rVV10 relaxation in our DFT code, with the learned potential PET-MAD choosing the steps, 8 runs (192 to 200 atoms): 91 to 365 s each on 16 vCPUs (AMD EPYC, AMD EPYC 9755, Intel Xeon).", "r²SCAN+rVV10 single point in our DFT code, with a search for lower electronic states, 12 runs (192 to 200 atoms): 101 to 756 s each on 16 vCPUs (AMD EPYC, AMD EPYC 9755, Intel Xeon).", "search for low forms with the learned potential PET-MAD and D3(BJ), 5 runs (192 to 200 atoms): 2,003 to 7,269 s each on 16 vCPUs (AMD EPYC, Intel Xeon).", "search for low forms with the learned potential PET-MAD and D3(BJ) (196 atoms): 4,768 s on 32 vCPUs (AMD EPYC).", "rev-vdW-DF2 single point in our DFT code, with a search for lower electronic states, 4 runs (192 to 200 atoms): 75 to 175 s each on 16 vCPUs (AMD EPYC, AMD EPYC 9755).", "RPBE single point in our DFT code, with a search for lower electronic states, 4 runs (192 to 200 atoms): 63 to 159 s each on 16 vCPUs (AMD EPYC, AMD EPYC 9755, Intel Xeon).", "HSE06-D3(BJ) single point in our DFT code, with a search for lower electronic states (196 atoms): 17 s on one H200.", "ωB97M-V single point in our DFT code, with a search for lower electronic states (196 atoms): 52 s on one H200.", "HSE06-D3(BJ) single point in our DFT code, with a search for lower electronic states (200 atoms): 21 s on one H100.", "ωB97M-V single point in our DFT code, with a search for lower electronic states (200 atoms): 58 s on one H100.", "search for a molecule's low forms with the learned potential OrbMol-v2, 3 runs (4 to 8 atoms): 14 to 21 s each on 8 vCPUs (AMD EPYC, Intel Xeon).", "r²SCAN+rVV10 relaxation of a molecule in our DFT code, with the learned potential OrbMol-v2 choosing the steps, 3 runs (4 to 8 atoms): 13 to 26 s each on 16 vCPUs (AMD EPYC).", "r²SCAN+rVV10 single point of a molecule in our DFT code, with a search for lower electronic states, 6 runs (4 to 8 atoms): 29 to 76 s each on 8 vCPUs (AMD EPYC, Intel Xeon).", "rev-vdW-DF2 single point of a molecule in our DFT code, with a search for lower electronic states, 3 runs (4 to 8 atoms): 18 to 36 s each on 8 vCPUs (AMD EPYC).", "RPBE single point of a molecule in our DFT code, with a search for lower electronic states, 3 runs (4 to 8 atoms): 10 to 14 s each on 8 vCPUs (AMD EPYC).", "HSE06-D3(BJ) single point of a molecule in our DFT code, with a search for lower electronic states, 3 runs (4 to 8 atoms): 20 to 43 s each on 8 vCPUs (AMD EPYC).", "ωB97M-V single point of a molecule in our DFT code, with a search for lower electronic states, 3 runs (4 to 8 atoms): 63 to 83 s each on 8 vCPUs (AMD EPYC).", "HSE06-D3(BJ) single point in our DFT code, with a search for lower electronic states, 2 runs (192 atoms): 418 to 428 s each on 16 vCPUs (AMD EPYC).", "ωB97M-V single point in our DFT code, with a search for lower electronic states, 2 runs (192 atoms): 1,727 to 2,219 s each on 16 vCPUs (AMD EPYC).", "r²SCAN+rVV10 single point of the bulk crystal in our DFT code, with a search for lower electronic states (8 atoms): 4 s on 16 vCPUs (AMD EPYC).", "rev-vdW-DF2 single point of the bulk crystal in our DFT code, with a search for lower electronic states (8 atoms): 4 s on 16 vCPUs (AMD EPYC).", "RPBE single point of the bulk crystal in our DFT code, with a search for lower electronic states (8 atoms): 3 s on 16 vCPUs (AMD EPYC).", "HSE06-D3(BJ) single point of the bulk crystal in our DFT code, with a search for lower electronic states (8 atoms): 42 s on 16 vCPUs (AMD EPYC).", "ωB97M-V single point of the bulk crystal in our DFT code, with a search for lower electronic states (8 atoms): 23 s on one H200."]}